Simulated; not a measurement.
{"formula": "TlInTe2", "space_group": "I4/mcm", "property": "core-level binding energy in X-ray photoemission", "of": {"line": "In 3d5/2"}, "method": {"name": "HSE06 without the valence electrons' spin–orbit coupling, with a core electron taken out of one atom in a supercell of 32 atoms, and the valence electrons relaxed (ΔSCF)", "program": "dft", "known_error": "In our tests without moments, this calculation in HSE06 put 15 measured lines of elements past Ti too low by 0.4 to 2.8 eV, so only differences between one element's crystals should be set against measurements."}, "notes": ["The hole leaves the supercell charged. The DFT code adds 0.18 eV for its periodic images, with the electrons' permittivity of 10.8 to 12.1 that it gives in r²SCAN.", "Counted from the valence band's top, an energy tells as much of that top as of the atom's charge, and a spectrum that is counted from the Fermi level would lie higher.", "If the valence band's top is mainly of the p states of Te, spin–orbit coupling would raise it, and the energy with it, by tenths of an eV.", "The energies are the calculation's own, with no measured line to set their scale. In the supercell, the DFT code's search for a lower state of the electrons was off. Satellites, vibrations and surfaces are left out.", "The remaining notes are on the crystal's structure and ground state.", "Without spin–orbit coupling, a narrow gap in r²SCAN+rVV10 of a compound of Sb, Te, Hg or Tl can be too wide as well as too narrow."], "structure": {"cell": {"a": 8.524, "c": 7.22}, "sites": [["Tl", "4a", 0, 0, 0.25], ["In", "4b", 0, 0.5, 0.25], ["Te", "8h", 0.1803, 0.6803, 0]], "relaxed_in": "r²SCAN+rVV10", "starting_structure": "a measured one from the Crystallography Open Database"}, "values": {"binding_energy_from_the_valence_band_top_eV": 441.76, "counted_from": "the valence band's top"}, "ground_state": {"method": "r²SCAN+rVV10", "program": "dft", "energy_above_hull_meV_per_atom": 0, "magnetic_order": "none"}, "notes_on_the_results": {"notes": ["The same calculation in plain r²SCAN gives 444.22 eV. Part of that difference is the core's own, and alike in all of the element's crystals."]}, "run_times": {"this_property": ["HSE06 single point (8 atoms, 32 k-points): 13 s on 16 vCPUs (AMD EPYC).", "r²SCAN DFPT permittivity and Born charges with their ground state (8 atoms, 5×5×5 k-mesh, 8×8×8 k-mesh for the density and further k-points of its own for the field's response): 43 s on 16 vCPUs (AMD EPYC).", "pydefect, image-charge correction: 3 s on 4 vCPUs (Intel Xeon).", "HSE06 ΔSCF core-level binding energy from a ground state and a spin-polarised core-hole run (32 atoms, 2×2×2 k-mesh): 7.9 min on 32 vCPUs (AMD EPYC).", "r²SCAN+rVV10 single point (8 atoms, 32 k-points): 5 s on 4 vCPUs (Intel Xeon).", "r²SCAN single point (8 atoms, 32 k-points): 10 s on 4 vCPUs (AMD EPYC).", "r²SCAN ΔSCF core-level binding energy from a ground state and a spin-polarised core-hole run (32 atoms, 2×2×2 k-mesh): 59 s on 16 vCPUs (Intel Xeon).", "Together these used 4.7 vCPU-hours."]}}